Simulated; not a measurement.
{"formula": "GdYO2", "space_group": "P6_3/mmc", "property": "altermagnetism and spin splitting", "method": {"name": "r²SCAN", "program": "dft", "known_error": "Its classing of a given order agreed with a second analysis for all 137 antiferromagnets in our tests, so it is as sure as the calculated order and structure."}, "notes": ["These values belong to the calculated collinear order, which may well not be the real one, and another order would have others.", "The remaining notes are on the crystal's structure and ground state.", "Without a U, r²SCAN can turn an insulating oxide or halide with moments into a metal.", "r²SCAN can choose the wrong magnetic order in a metal."], "structure": {"cell": {"a": 3.594, "c": 13.1}, "sites": [["Gd", "2c", "1/3", "2/3", 0.25], ["Y", "2a", 0, 0, 0], ["O", "4f", "1/3", "2/3", 0.0794]], "relaxed_in": "r²SCAN", "starting_structure": "a calculated one from the Materials Project"}, "values": {"is_altermagnet": false, "largest_spin_moment_within_a_sphere_μB": 6.91}, "ground_state": {"method": "r²SCAN", "program": "dft", "energy_above_hull_meV_per_atom": 98, "magnetic_order": "antiferromagnetic"}, "notes_on_the_results": {"notes": ["In the calculated order, spins are opposed in 2/3 of the Gd–Gd pairs at 3.59 Å. The real crystal's pattern can be another.", "It isn't an altermagnet, since a translation takes one spin's atoms to the other's, which makes the two spins' bands the same at every k-point. None of the orders that were searched is one."]}}